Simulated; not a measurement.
{"formula": "YSc5", "space_group": "Cm", "property": "magnetic ground state among collinear orders", "method": {"name": "r²SCAN", "program": "dft", "known_error": "On metals with no moment on V to Ni or in an f shell in our tests, it told rightly whether a magnet has a net moment or is an antiferromagnet in 4 of 7, gave moments to 7 of 18 that have no magnetic order, and made weak magnets' moments several times too large. Its competing phases and elements may have used any of our builds. Put on one zero, their energies agreed within 0.13 meV per atom in nine of ten, but about one magnetic run in fifty ended in another state."}, "notes": ["The moments are spins alone, and a site's is that within a sphere whose radius is about 0.4 of its atom's shortest bond.", "A label such as Sc1 counts that element's sites, in the structure's order.", "r²SCAN can give a metal moments that are too large, or that the real one lacks, and can choose the wrong order."], "caution": "Some of these results are doubtful; see the notes after them.", "structure": {"cell": {"a": 12.309, "b": 3.357, "c": 7.935, "beta": 105.12}, "sites": [["Y", "2a", 0, 0, 0], ["Sc", "2a", 0.0523, 0, 0.604], ["Sc", "2a", 0.3282, 0, 0.6571], ["Sc", "2a", 0.3832, 0, 0.2801], ["Sc", "2a", 0.6667, 0, 0.3363], ["Sc", "2a", 0.7236, 0, 0.9374]], "relaxed_in": "r²SCAN", "starting_structure": "a calculated one from the Alexandria database"}, "values": {"magnetic_order": "ferromagnetic", "kind_of_order_is_decided_in_this_method": false, "net_moment_μB_per_formula_unit": 4.08, "magnetisation_T": 0.3, "site_moments_μB": {"Y": 0.32, "Sc1": 0.46, "Sc2": 0.44, "Sc3": 0.46, "Sc4": 0.42, "Sc5": 0.48}, "spin_polarisation_at_fermi_level_percent": -12, "list_of_orders": [{"order": "parallel spins", "energy_meV_per_magnetic_atom": 0}, {"order": "spins opposed in all of the Sc1–Y pairs at 3.37 Å and none at 4.67 Å (0.4 μB on only 3/5 of the Sc)", "energy_meV_per_magnetic_atom": 5.6}, {"order": "spins opposed in none of the Sc2–Sc3 pairs at 3.23 Å, all of the Sc2–Sc4 pairs at 3.26 Å, none of the Sc2–Sc5 pairs at 3.30 Å, none of the Sc1–Y pairs at 3.37 Å and none at 4.67 Å (0.2 to 0.4 μB on Sc)", "energy_meV_per_magnetic_atom": 6.3}, {"order": "spins opposed in all of the Sc2–Sc3 pairs at 3.23 Å, all of the Sc2–Sc4 pairs at 3.26 Å, none of the Sc2–Sc5 pairs at 3.30 Å, all of the Sc1–Y pairs at 3.37 Å and all at 4.67 Å (0.3 μB on Sc)", "energy_meV_per_magnetic_atom": 6.4}]}, "ground_state": {"method": "r²SCAN", "program": "dft", "energy_above_hull_meV_per_atom": 28}, "notes_on_the_results": {"notes": ["By their coarse meshes of k-points, the list's energies can be several meV off.", "The polarisation is averaged over about 0.1 eV, and is negative since it favours the minority spin.", "The magnetic order is undecided, since the lowest states are too close to rank with confidence. One of them has opposed spins and no net moment, and the values are for another.", "This is the lowest state found from 45 collinear starts. The list's distances and energies, per Y or Sc atom, are from rougher runs with fewer k-points, on the structure relaxed from parallel spins. With the two compared states relaxed and with the full k-points, the best other state (spins opposed in all of the Sc2–Sc3 pairs at 3.23 Å, all of Sc2–Sc4 at 3.26 Å, none of Sc2–Sc5 at 3.30 Å, all of Sc1–Y at 3.37 Å and all at 4.67 Å) lies 2.3 meV per Y or Sc atom higher. The list leaves out further states, from +7.7 up."]}}